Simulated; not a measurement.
{"formula": "La7YCo3", "space_group": "P3m1", "property": "relaxed structure and formation energy", "method": {"name": "r²SCAN", "program": "dft", "known_error": "On layered and molecular crystals in our tests, it missed measured formation enthalpies by 0.09 eV per atom on average, and without dispersion forces made volumes 4% too large. Its competing phases and elements may have used any of our builds. Put on one zero, their energies agreed within 0.13 meV per atom in nine of ten, but about one magnetic run in fifty ended in another state."}, "notes": ["A learned potential took the relaxation's first steps, and DFT finished it. No distortion of lower symmetry was looked for, except any that an order of spins or orbitals brings, so the crystal may be unstable against one.", "The hull is built from a list of measured and predicted phases of these elements, in the same method. Most of those were relaxed by a learned potential and then loosely by DFT, which in a few left the potential's cell as it was.", "In our tests the cohesive energies of 22 transition metals missed by 0.4 eV per atom on average, and a compound carries its elements' errors in proportion.", "The states at the Fermi level are averaged over about 0.1 eV.", "A label such as La1 counts that element's sites, in the structure's order.", "The formation energy is relative to double hcp La, hcp Y (ferromagnetic in r²SCAN, unlike the real metal; the moments lower that metal by about 40 meV per Y atom) and ferromagnetic fcc Co (lower in r²SCAN than its usual form).", "Our list of phases has no other structure of this formula, so none was compared.", "r²SCAN puts the magnetic metals Cr, Fe and Co too low in energy beside many of their compounds, so one that has been made can seem unstable, most of all where that element is among its competing phases. In our tests, the formation energies of CoSb, Co₂P, Zr₂Co, HfCo₂, FeGe, FeSi and Cr₃Si lay about 0.1 to 0.2 eV per atom above measured ones, but those of Pt's alloys with Cr or Fe (CrPt₃, FePt, FePt₃ and Fe₃Pt) lay about as far below."], "caution": "Some of these results are doubtful; see the notes after them.", "values": {"formation_energy_eV_per_atom": 0.046, "energy_above_hull_meV_per_atom": 110, "cohesive_energy_eV_per_atom": 4.12, "band_gap_eV": 0.0, "states_at_fermi_level_per_eV_per_atom": 1.15, "unenhanced_sommerfeld_coefficient_mJ_per_K2_per_mol_of_atoms": 2.71, "density_g_per_cm3": 5.88, "volume_Å3_per_atom": 31.79, "magnetic_order": "ferromagnetic", "kind_of_order_is_decided_in_this_method": true, "net_moment_μB_per_formula_unit": 0.49, "dimensions_of_bonding": 2, "is_polar": true, "nearest_neighbours_Å": {"La–Co": 2.7, "Y–Co": 2.71}, "neighbours": {"La1": "3 Co at 2.70 Å and 9 La (3 at 3.75 and 6 at 3.94 Å)", "La2": "2 Co at 2.73 Å (91° apart), 1 Y at 3.79 Å and 10 La at 3.86 to 4.11 Å", "La3": "2 Co at 2.75 Å (92° apart), 7 La (1 at 3.75, 2 at 3.86 and 4 at 3.94 Å) and 2 Y at 3.94 Å", "Y": "3 Co at 2.71 Å", "Co": "5 La (1 at 2.70, 2 at 2.73 and 2 at 2.75 Å) and 1 Y at 2.71 Å"}, "shortest_distances_of_other_pairs_Å": {"Co–Co": 3.91}, "lowest_mixture_of_other_formulas": [{"formula": "La4Co", "space_group": "I4_1/amd", "share_of_atoms": 0.795, "formation_energy_eV_per_atom": -0.05, "structure_is_from": "Alexandria"}, {"formula": "YCo", "space_group": "R-3m", "share_of_atoms": 0.154, "formation_energy_eV_per_atom": -0.116, "structure_is_from": "the Materials Project"}, {"formula": "Y3Co8", "space_group": "Im-3m", "share_of_atoms": 0.05, "formation_energy_eV_per_atom": -0.14, "structure_is_by_analogy": true}], "energy_above_that_mixture_meV_per_atom": 110}, "structure": {"cell": {"a": 7.878, "c": 6.506}, "sites": [["La", "1a", 0, 0, 0], ["La", "3d", 0.4973, 0.5027, 0.0183], ["La", "3d", 0.8333, 0.1667, 0.5419], ["Y", "1b", "1/3", "2/3", 0.5486], ["Co", "3d", 0.1678, 0.8322, 0.779]], "relaxed_in": "r²SCAN", "before_relaxation": {"source": "a calculated one from the Alexandria database", "space_group": "P3m1", "cell": {"a": 7.853, "c": 6.465}, "sites": [["La", "1a", 0, 0, 0], ["La", "3d", 0.4982, 0.5018, 0.0079], ["La", "3d", 0.8331, 0.1669, 0.5225], ["Y", "1b", "1/3", "2/3", 0.5301], ["Co", "3d", 0.1669, 0.8331, 0.767]]}}, "notes_on_the_results": {"notes": ["The strongest bonds, judged by their lengths, form layers, and the shortest contact between those is La–La at 4.11 Å.", "DFT often gives a metal weak moments that the real one lacks, so this one's may not be real."]}, "run_times": {"relaxation_and_ground_state": ["The learned potential PET-OMat, first guess at the structure, which DFT may not use (11 atoms): 9 s on 4 vCPUs (AMD EPYC).", "r²SCAN single point, 11 runs (11 atoms): from 33 s (150 k-points, light settings) to 4.4 min (150 k-points, spin-polarised, light settings) on 4 vCPUs (Intel Xeon), summing to 26 min.", "r²SCAN single point, 3 runs (11 atoms): from 19 s (384 k-points) to 2.1 min (384 k-points, spin-polarised) on 16 vCPUs (AMD EPYC), summing to 3.4 min.", "r²SCAN relaxation (11 atoms, 150 k-points, 5 steps): 20 s on 16 vCPUs (AMD EPYC).", "r²SCAN single point with band energies (11 atoms, 384 k-points, bands at 102 k-points, spin-polarised): 1.7 min on 16 vCPUs (AMD EPYC).", "Together these used 3.2 vCPU-hours."]}}